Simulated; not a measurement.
{"series": "Hf adatoms on faces of Ir", "what_changes": "the face", "about": "These values are gathered from the members' own records, and the series may have further members that aren't given here. A pair of members is compared in the methods that have both. The methods disagree on it if two put it in opposite orders, each by more than any stated margin, and it's otherwise too close to tell if one is within that margin. Signs are counted likewise. A percentage is null where the mean size is within the margin. Agreement between methods doesn't show that they're right.", "quantities": [{"quantity": "barrier for hopping, in the easiest direction, in eV", "methods_and_checks": ["Plane-wave PAW in the DFT code. Sites and paths were searched on a learned potential that was corrected to each member's first method, and were converged in every semilocal one, while any hybrid's values are single points. A barrier for hopping is the highest saddle on the lowest route that was found from the adatom's lowest site to a copy of it, less that site's energy. On flat faces, mostly of metals, r²SCAN+rVV10's barriers have a median error of 26% against 87 measurements, which misses our mark of 20%."], "members": [{"member": "Ir(100)", "r²SCAN+rVV10": 1.302, "PBEsol": 1.273, "RPBE": 1.186}, {"member": "Ir(110)", "note": "Its own record lists a doubt.", "PBEsol": 0.636, "r²SCAN+rVV10": 0.65, "RPBE": 0.595}, {"member": "Ir(111)", "r²SCAN+rVV10": 0.458, "PBEsol": 0.454, "RPBE": 0.429}], "agreement": {"margin": 0.02, "all methods": {"on_each_member's_sign": {"agree": 3, "disagree": 0}, "on_each_pair's_order": {"agree": 3, "disagree": 0}}, "PBEsol against r²SCAN+rVV10": {"on_each_member's_sign": {"agree": 3, "disagree": 0}, "on_each_pair's_order": {"agree": 3, "disagree": 0}, "mean_difference": -0.0157, "mean_absolute_difference_as_percent_of_the_mean_size": 2.0, "mean_absolute_difference_in_changes_between_members_as_percent_of_their_mean_size": 3.0}, "RPBE against r²SCAN+rVV10": {"on_each_member's_sign": {"agree": 3, "disagree": 0}, "on_each_pair's_order": {"agree": 3, "disagree": 0}, "mean_difference": -0.0667, "mean_absolute_difference_as_percent_of_the_mean_size": 8.3, "mean_absolute_difference_in_changes_between_members_as_percent_of_their_mean_size": 10.3}}}, {"quantity": "barrier for exchange with a surface atom, in eV", "methods_and_checks": ["Plane-wave PAW in the DFT code. Sites and paths were searched on a learned potential that was corrected to each member's first method, and were converged in every semilocal one, while any hybrid's values are single points. In an exchange the adatom takes a surface atom's place, and that atom becomes the adatom. On flat faces, mostly of metals, r²SCAN+rVV10's barriers have a median error of 26% against 87 measurements, which misses our mark of 20%."], "members": [{"member": "Ir(100)", "r²SCAN+rVV10": 1.679, "PBEsol": 1.811, "RPBE": 1.456}, {"member": "Ir(110)", "note": "Its own record lists a doubt.", "PBEsol": 0.961, "r²SCAN+rVV10": 0.916, "RPBE": 0.853}], "agreement": {"margin": 0.02, "all methods": {"on_each_member's_sign": {"agree": 2, "disagree": 0}, "on_each_pair's_order": {"agree": 1, "disagree": 0}}, "PBEsol against r²SCAN+rVV10": {"on_each_member's_sign": {"agree": 2, "disagree": 0}, "on_each_pair's_order": {"agree": 1, "disagree": 0}, "mean_difference": 0.0885, "mean_absolute_difference_as_percent_of_the_mean_size": 6.8, "mean_absolute_difference_in_changes_between_members_as_percent_of_their_mean_size": 11.4}, "RPBE against r²SCAN+rVV10": {"on_each_member's_sign": {"agree": 2, "disagree": 0}, "on_each_pair's_order": {"agree": 1, "disagree": 0}, "mean_difference": -0.143, "mean_absolute_difference_as_percent_of_the_mean_size": 11.0, "mean_absolute_difference_in_changes_between_members_as_percent_of_their_mean_size": 21.0}}}, {"quantity": "adsorption energy, in eV", "methods_and_checks": ["Plane-wave PAW in the DFT code. Sites and paths were searched on a learned potential that was corrected to each member's first method, and were converged in every semilocal one, while any hybrid's values are single points. An adsorption energy is from the clean slab and the free atom, and is negative where the atom binds. Against 26 measured adsorption energies of metal atoms, nearly all on metals, r²SCAN+rVV10's median error is 26% (0.53 eV; always guessing the measured median gives 15%), and it binds too strongly in 21. That misses our mark of 10%."], "members": [{"member": "Ir(100)", "r²SCAN+rVV10": -9.186, "PBEsol": -9.339, "RPBE": -8.01}, {"member": "Ir(110)", "note": "Its own record lists a doubt.", "PBEsol": -9.281, "r²SCAN+rVV10": -9.03, "RPBE": -7.888}, {"member": "Ir(111)", "r²SCAN+rVV10": -8.146, "PBEsol": -8.357, "RPBE": -7.113}], "agreement": {"margin": 0.02, "all methods": {"on_each_member's_sign": {"agree": 3, "disagree": 0}, "on_each_pair's_order": {"agree": 3, "disagree": 0}}, "PBEsol against r²SCAN+rVV10": {"on_each_member's_sign": {"agree": 3, "disagree": 0}, "on_each_pair's_order": {"agree": 3, "disagree": 0}, "mean_difference": -0.205, "mean_absolute_difference_as_percent_of_the_mean_size": 2.3, "mean_absolute_difference_in_changes_between_members_as_percent_of_their_mean_size": 9.4}, "RPBE against r²SCAN+rVV10": {"on_each_member's_sign": {"agree": 3, "disagree": 0}, "on_each_pair's_order": {"agree": 3, "disagree": 0}, "mean_difference": 1.12, "mean_absolute_difference_as_percent_of_the_mean_size": 12.7, "mean_absolute_difference_in_changes_between_members_as_percent_of_their_mean_size": 13.7}}}]}